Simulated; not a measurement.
{"formula": "RbNa2SbS4", "space_group": "I-42m", "property": "Bader charges", "method": {"name": "r²SCAN+rVV10, with Bader's analysis of the density", "program": "our DFT code", "known_error": "In our tests on over 100 crystals, our DFT code's and VASP's mean charges of an element differed by 0.01 e in the median, and by about 0.3 e at most, in perchlorates, where our DFT code's match a calculation with all the electrons."}, "notes": ["A Bader charge is not an oxidation state: in a salt it's usually smaller, and in an alloy it also counts how the atoms share the space.", "Our own script averages the atoms' charges, and gives any maximum of the density on a bond between two like atoms of a non-metal or metalloid to those atoms.", "The values leave out spin–orbit coupling.", "The remaining notes are on the crystal's structure and ground state.", "The gap in r²SCAN+rVV10 is typically 20 to 30% too narrow, by our tests."], "structure": {"cell": {"a": 7.254, "c": 8.441}, "sites": [["Rb", "2a", 0, 0, 0], ["Na", "4d", 0, 0.5, 0.25], ["Sb", "2b", 0, 0, 0.5], ["S", "8i", 0.1896, 0.1896, 0.3456]], "relaxed_in": "r²SCAN+rVV10", "starting_structure": "a calculated one, made by putting other elements into a structure from the Materials Project or the Crystallography Open Database and relaxing it with the learned potential PET-OMat"}, "values": {"mean_charges_e": {"Rb": 0.82, "Na": 0.86, "Sb": 1.69, "S": -1.06}, "mean_basin_volumes_Å3": {"Rb": 27.9, "Na": 10.7, "Sb": 18.6, "S": 38.5}}, "ground_state": {"method": "r²SCAN+rVV10", "program": "our DFT code", "energy_above_hull_meV_per_atom": 0, "magnetic_order": "none"}, "run_times": {"this_property": ["Our DFT code, r²SCAN+rVV10 single point with Bader charges (8 atoms, 192 k-points): 23 s on 4 vCPUs (Intel Xeon)."]}}